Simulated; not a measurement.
{"formula": "Zr2InC", "space_group": "P6_3/mmc", "property": "the elastic constants, and the bulk, shear and Young's moduli", "method": {"name": "small strains, starting from the crystal as relaxed in RPBE", "program": "our DFT code", "run_in": "RPBE", "as_run": ["Our DFT code strained the relaxed crystal, in RPBE."], "in_general": "The cell is strained slightly along each independent direction, its atoms are relaxed, and the elastic constants are read from the stresses, in the ground state's own method and magnetic order. The moduli are Hill's means for a dense polycrystal at 0 K. They say how a perfect crystal gives at first, and nothing of when it yields or breaks. Our DFT code, VASP or ABINIT gives the forces and stresses, and our own scripts fit the constants to them. Outside our DFT code they also relax the atoms, and they correct VASP's stress for its cutoff."}, "notes": ["Our DFT code strained the relaxed crystal, in RPBE."], "values": {"bulk_modulus_in_GPa": 112, "shear_modulus_in_GPa": 80, "Young's_modulus_in_GPa": 194}, "structure": {"cell": {"a": 3.387, "c": 15.227}, "sites": [["Zr", "4f", "1/3", "2/3", 0.5814], ["In", "2c", "1/3", "2/3", 0.25], ["C", "2a", 0, 0, 0]], "relaxed_in": "RPBE", "starting_structure": "a calculated one from the Materials Project"}, "notes_on_the_results": {"notes": ["Elastic constants in GPa (atoms relaxed under strains of about 2%, x along a and y in the plane of a and b): C₁₁ = 240, C₁₂ = 58.0, C₁₃ = 52.1, C₃₃ = 204, C₄₄ = 69.3.", "A polycrystal, by Hill's mean: bulk modulus 112 GPa, shear modulus 80.1 GPa, Young's modulus 194 GPa, Poisson's ratio 0.21."]}, "run_times": {"this_calculation": ["Our DFT code, RPBE relaxation in a fixed cell for the elastic constants, 4 runs (8 atoms, 2,000 k-points): from 7 s (3 steps) to 59 s (4 steps) on 16 vCPUs (AMD EPYC), summing to 1.9 min."]}}